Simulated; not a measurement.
{"formula": "Sr2Ag2Sn3", "space_group": "C2/m", "property": "Bader charges", "method": {"name": "r²SCAN, with Bader's analysis of the density", "program": "our DFT code", "known_error": "In our tests on over 100 crystals, our DFT code's and VASP's mean charges of an element differed by 0.01 e in the median, and by about 0.3 e at most, in perchlorates, where our DFT code's match a calculation with all the electrons."}, "notes": ["Sites are numbered by element in the order of the structure's list, and are given only where an element's atoms differ by 0.05 e or more.", "A Bader charge is not an oxidation state: in a salt it's usually smaller, and in an alloy it also counts how the atoms share the space.", "Our own script averages the atoms' charges, and gives any maximum of the density on a bond between two like atoms of a non-metal or metalloid to those atoms.", "Electrons between the atoms, as in an electride, count as an atom's unless the density has a maximum there.", "The values leave out spin–orbit coupling."], "structure": {"cell": {"a": 11.549, "b": 4.684, "c": 7.717, "beta": 113.19}, "sites": [["Sr", "4i", 0.3506, 0, 0.2166], ["Ag", "4i", 0.3552, 0, 0.7457], ["Sn", "2a", 0, 0, 0], ["Sn", "4i", 0.1089, 0, 0.4445]], "relaxed_in": "r²SCAN", "starting_structure": "a calculated one from the Alexandria database"}, "values": {"mean_charges_e": {"Sr": 1.35, "Ag": -0.62, "Sn": -0.49}, "charges_of_unlike_sites_e": {"Sn1": -0.67, "Sn2": -0.4}, "mean_basin_volumes_Å3": {"Sr": 21.1, "Ag": 26.6, "Sn": 32.1}}, "ground_state": {"method": "r²SCAN", "program": "our DFT code", "energy_above_hull_meV_per_atom": 122, "magnetic_order": "none"}, "notes_on_the_results": {"notes": ["The remaining notes are on the crystal's structure and ground state.", "Another structure of this formula, one from Alexandria in space group Cmcm, lies 113 meV per atom below the crystal."]}, "run_times": {"this_property": ["Our DFT code, r²SCAN single point with Bader charges (7 atoms, 525 k-points): 15 s on 16 vCPUs (Intel Xeon)."]}}